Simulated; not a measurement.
{"formula": "RbPtPaSe3", "space_group": "Cmcm", "property": "effective masses", "method": {"name": "r²SCAN+rVV10 without spin–orbit coupling or phonons, as the bare bands' conductivity masses, averaged over each edge's carriers at 300 K", "program": "The DFT code and BoltzTraP2 26.3.1"}, "notes": ["A carrier's mass is the harmonic mean over directions.", "The distance to the next band is the least at one k-point, among the states within 0.1 eV of the edge.", "Values are capped at 50 mₑ. A heavier mass is only rough, and the interpolation's noise can make it far too light.", "In reality an actinide's 5f bands are much changed by spin–orbit coupling and by correlation, which are left out, so the figures for any edge that is made of them are only a rough guide.", "Coordinates of k are in the reciprocal axes of the conventional cell.", "The remaining notes are on the crystal's structure and ground state.", "Few compounds of Pa have been made, so a missing competing phase is likelier than usual.", "The ground state's two gaps alone don't show whether spin–orbit coupling has inverted the bands.", "With spin–orbit coupling a gap in r²SCAN+rVV10 is usually too narrow, unless the bands are inverted, so it needn't be nearer the real one than the gap without."], "caution": "Some of these results are doubtful; see the notes after them.", "structure": {"cell": {"a": 4.059, "b": 15.236, "c": 10.317}, "sites": [["Rb", "4c", 0, 0.2501, 0.25], ["Pt", "4c", 0, 0.5288, 0.25], ["Pa", "4a", 0, 0, 0], ["Se", "4c", 0, 0.9285, 0.25], ["Se", "8f", 0, 0.3735, 0.5519]], "relaxed_in": "r²SCAN+rVV10", "starting_structure": "a calculated one from the Alexandria database"}, "values": {"electron_mass_mₑ": 12, "electron_masses_by_direction_mₑ": {"along a": 4.5, "along c": "over 50", "along b": "over 50"}, "electron_density_of_states_mass_mₑ": 16, "effective_density_of_conduction_states_at_300_K_per_cm3": 1.6e+21, "conduction_bottom_at": "zone-boundary point k = (0.5, 0.5, 0)", "distance_to_the_next_conduction_band_eV": 0.0, "hole_mass_mₑ": 1.5, "hole_masses_by_direction_mₑ": {"along a": 0.58, "along c": 3.2, "along b": "over 50"}, "hole_density_of_states_mass_mₑ": 3.1, "effective_density_of_valence_states_at_300_K_per_cm3": 1.3e+20, "valence_top_at": "zone-boundary point k = (0, 1, 0)", "distance_to_the_next_valence_band_eV": 0.03}, "ground_state": {"method": "r²SCAN+rVV10", "program": "dft", "energy_above_hull_meV_per_atom": 10, "magnetic_order": "none"}, "notes_on_the_results": {"notes": ["Electrons, whose edge lies at the zone-boundary point k = (0.5, 0.5, 0): 4.52 mₑ along a, 56 along c and 270 along b, with a harmonic mean of 12.3. Their density-of-states mass, with all bands and valleys, is 15.6 mₑ. At the edge's own wavevector, the next band lies 0.04 eV higher. Among the states within 0.1 eV of the edge, that vertical distance falls to zero.", "Holes, whose edge lies at the zone-boundary point k = (0, 1, 0): 0.58 mₑ along a, 3.23 along c and 82 along b, with a harmonic mean of 1.47. Their density-of-states mass, with all bands and valleys, is 3.06 mₑ. At the edge's own wavevector, the next band lies 0.25 eV lower. Among the states within 0.1 eV of the edge, that vertical distance falls to about 0.03 eV.", "HSE06 puts the conduction bottom at zone-boundary point k = (0, 1, 0), so the electrons' masses may differ from these.", "The gap of these bands, 0.48 eV, is well under HSE06's with spin–orbit coupling, 1.13, so their edges may be other states than the real ones, or have other shapes.", "The remaining notes are on the crystal's structure and ground state.", "In r²SCAN+rVV10, a gap as narrow as this crystal's is often half the real one, or less."], "on_the_method": {"known_error": "We have no test on bands as narrow as its electrons', whose masses depend strongly on the functional, and whose real carriers often hop as small polarons."}}, "run_times": {"this_property": ["r²SCAN+rVV10 single point with band energies, 5 runs (12 atoms, 80 k-points): from 13 s (bands at 42 k-points) to 44 s (bands at 236 k-points) on 16 vCPUs, summing to 2.2 min.", "BoltzTraP2, band interpolation and Boltzmann transport (12 atoms, 11 bands, 488 irreducible k-points): 5 s on 4 vCPUs (AMD EPYC).", "Together these used 35 vCPU-minutes."]}}